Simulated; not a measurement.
{"formula": "Sb2Te2S", "space_group": "R-3m", "property": "Seebeck coefficient against doping and temperature", "of": {"carriers": "electrons"}, "method": {"name": "Boltzmann equation at a constant relaxation time, on r²SCAN's bands with spin–orbit coupling and without rVV10", "program": "The DFT code and BoltzTraP2 26.3.1", "known_error": "In our tests on six undoped semimetals at 300 K, it had the wrong sign in four, and missed the measured coefficients by 9 to 177 μV/K. In later tests with the DFT code on ScAs and WSi₂, whose bands overlap by over 1 eV, it had the right signs, and missed their small coefficients by up to 7 μV/K. In our tests on 18 doped crystals with gaps under 1 eV in r²SCAN, it missed 76 measured coefficients by 24 μV/K in the median, and nine in ten by under 100."}, "notes": ["BoltzTraP2 interpolated the bands from 158 k-points that symmetry leaves distinct, and misses further points near the edges by about 3 meV.", "Each mass is that of one parabolic band with as many electrons and the same conductivity or Seebeck coefficient. Those are of the electrons alone, and count the undoped crystal's own among them.", "The values without an axis are for grains of all orientations side by side.", "While one sign of carrier conducts, the coefficient depends on how the relaxation time changes with energy, and not on its length. The second set of values has scattering in proportion to the density of states, which in doped crystals missed measurements by more, nearly always falling short, and sometimes had the wrong sign.", "Doping only moves the Fermi level in the static crystal's bands, which is crude at 10²¹ per cm³. Phonon drag and polarons are left out, and whether the crystal can be so doped or so heated isn't calculated.", "The remaining notes are on the crystal's structure and ground state.", "Without spin–orbit coupling, a narrow gap in r²SCAN+rVV10 of a compound of Sb, Te, Hg or Tl can be too wide as well as too narrow.", "With spin–orbit coupling a gap in r²SCAN+rVV10 is usually too narrow, so it needn't be nearer the real one than the gap without."], "caution": "Some of these results are doubtful; see the notes after them.", "values": {"net_doping_per_cm3": [1e+18, 1e+19, 1e+20, 1e+21], "seebeck_coefficient_microvolt_per_K": {"300 K": [-154, -95, -53, null], "600 K": [-93, -177, -103, null], "900 K": [-17, -142, -156, null]}, "seebeck_coefficient_with_scattering_by_density_of_states_microvolt_per_K": {"300 K": [-19, 6, -11, null], "600 K": [-16, -5, -9, null], "900 K": [-15, -12, -6, null]}, "seebeck_coefficient_by_axis_microvolt_per_K": {"a": {"300 K": [-161, -97, -54, null], "600 K": [-123, -182, -101, null], "900 K": [-53, -161, -151, null]}, "c": {"300 K": [-102, -67, -29, null], "600 K": [97, -114, -133, null], "900 K": [197, 35, -233, null]}}, "conductivity_over_relaxation_time_1e18_per_ohm_m_s": {"300 K": [0.34, 1.9, 10, null], "600 K": [0.54, 1.6, 9.9, null], "900 K": [1.5, 1.9, 9.1, null]}, "conductivity_over_relaxation_time_by_axis_1e18_per_ohm_m_s": {"a": {"300 K": [0.45, 2.6, 15, null], "600 K": [0.7, 2.2, 14, null], "900 K": [1.9, 2.6, 13, null]}, "c": {"300 K": [0.12, 0.41, 1.3, null], "600 K": [0.22, 0.35, 1.5, null], "900 K": [0.64, 0.56, 1.8, null]}}, "undoped_seebeck_coefficient_microvolt_per_K": {"300 K": -26, "600 K": -20, "900 K": 2}, "undoped_seebeck_coefficient_with_scattering_by_density_of_states_microvolt_per_K": {"300 K": -12, "600 K": -14, "900 K": -15}, "undoped_seebeck_coefficient_by_axis_microvolt_per_K": {"a": {"300 K": -51, "600 K": -54, "900 K": -34}, "c": {"300 K": 75, "600 K": 159, "900 K": 212}}, "undoped_conductivity_over_relaxation_time_1e18_per_ohm_m_s": {"300 K": 0.11, "600 K": 0.49, "900 K": 1.5}, "undoped_conductivity_over_relaxation_time_by_axis_1e18_per_ohm_m_s": {"a": {"300 K": 0.13, "600 K": 0.62, "900 K": 1.9}, "c": {"300 K": 0.066, "600 K": 0.24, "900 K": 0.66}}, "undoped_carriers_of_each_sign_per_cm3": {"300 K": 1.4e+17, "600 K": 1.4e+18, "900 K": 6.6e+18}, "fermi_level_above_the_conduction_band_bottom_eV": {"300 K": [0.06, 0.16, 0.34, null], "600 K": [0.02, 0.12, 0.32, null], "900 K": [0.02, 0.07, 0.28, null]}, "conductivity_mass_in_electron_masses": {"300 K": [0.086, 0.15, 0.27, null], "600 K": [0.14, 0.18, 0.29, null], "900 K": [0.22, 0.23, 0.31, null]}, "seebeck_mass_in_electron_masses": {"300 K": [0.07, 0.16, 0.39, null], "600 K": [0.14, 0.2, 0.4, null], "900 K": [0.27, 0.29, 0.47, null]}, "highest_power_factor_over_relaxation_time_1e10_W_per_m_K2_s": {"300 K": 3.6, "600 K": 19, "900 K": 44}, "doping_at_that_power_factor_per_cm3": {"300 K": 3e+20, "600 K": 4e+20, "900 K": 5e+20}, "seebeck_coefficient_at_that_power_factor_microvolt_per_K": {"300 K": -38, "600 K": -83, "900 K": -116}, "with_a_coefficient_of_at_least_100_microvolt_per_K": {"highest_power_factor_over_relaxation_time_1e10_W_per_m_K2_s": {"300 K": 1.5, "600 K": 11}, "doping_at_that_power_factor_per_cm3": {"300 K": 8e+18, "600 K": 1e+20}, "seebeck_coefficient_at_that_power_factor_microvolt_per_K": {"300 K": -100, "600 K": -100}}, "gap_of_these_bands_eV": 0.02}, "structure": {"cell": {"a": 4.156, "c": 30.055}, "sites": [["Sb", "6c", 0, 0, 0.3887], ["Te", "6c", 0, 0, 0.2199], ["S", "3a", 0, 0, 0]], "relaxed_in": "r²SCAN+rVV10", "starting_structure": "a calculated one from the Alexandria database"}, "ground_state": {"method": "r²SCAN+rVV10", "program": "dft", "energy_above_hull_meV_per_atom": 2, "magnetic_order": "none"}, "notes_on_the_results": {"notes": ["The undoped crystal's own electrons and holes change the coefficient by 10 μV/K or more up to 10¹⁸ per cm³ at 300 K, up to 10¹⁹ at 600 K and up to 10¹⁹ at 900 K, and the second set's often at heavier doping and lower temperature too. Those values hang on the gap, and on giving electrons and holes the same relaxation time. r²SCAN usually makes a gap too narrow. HSE06 gives these bands a gap of 0.15 eV.", "The bands have a gap of 0.02 eV, against a gap of 0.30 eV without spin–orbit coupling. A narrow gap or an overlap can change much with the method, and these results with it.", "Within 0.3 eV of their bottom, the conduction bands have minima at Γ (one valley).", "The undoped values hang on the gap, and the coefficient above all on the assumption that electrons and holes have the same relaxation time. At 900 K the two sets disagree even in its sign, so the bands alone don't settle it.", "A null Seebeck coefficient at one doping is where the Fermi level would lie over 0.5 eV beyond the gap, which wasn't calculated.", "The highest power factor is sought among the dopings of 10¹⁷ to 10²¹ per cm³ that give the coefficient the carriers' own sign, and leave the Fermi level within 0.5 eV of the gap. At 300, 600 and 900 K it is still rising at one of those limits. At 300 and 600 K its coefficient is under 100 μV/K in size, so the carriers' own conduction of heat would leave a poor thermoelectric."]}, "run_times": {"this_property": ["r²SCAN single point, 2 runs (5 atoms): 6 s (100 k-points) and 8 s (338 k-points) on 4 vCPUs (AMD EPYC).", "r²SCAN single point with band energies, 3 runs (5 atoms, 169 k-points): from 6 s (bands at 3 k-points) to 7 s (bands at 88 k-points) on 4 vCPUs (AMD EPYC), summing to 19 s.", "r²SCAN+SOC single point with band energies, 3 runs (5 atoms, 121 k-points): from 10 s (bands at 42 k-points) to 13 s (bands at 32 k-points) on 16 vCPUs (AMD EPYC), summing to 36 s.", "r²SCAN+SOC single point with band energies (5 atoms, 121 k-points, bands at 12 k-points): 13 s on 4 vCPUs (AMD EPYC).", "BoltzTraP2, band interpolation and Boltzmann transport (5 atoms, 5 bands, 158 irreducible k-points): 12 s on 4 vCPUs (Intel Xeon).", "BoltzTraP2, band interpolation and search for valleys (5 atoms, 5 bands, 158 irreducible k-points): 12 s on 4 vCPUs (Intel Xeon).", "Together these used 14 vCPU-minutes."]}}